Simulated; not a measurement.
{"formula": "CsCdInF6", "space_group": "Imma", "property": "refractive index and optical absorption", "method": {"name": "r²SCAN by independent particles, moved to HSE06's gap, without excitons, local fields, phonons or spin–orbit coupling", "program": "dft", "known_error": "In our tests on 54 crystals with direct gaps over 1.2 eV, it missed the refractive index measured below the gap by 3% on average, while Abbe numbers were about a quarter too high, and absorption near the edge was often only half the measured."}, "notes": ["The onsets rest on HSE06's gap, which is too narrow in such halides, and leave out excitons, which lower a real edge and so take back part of that error. In our tests on five, that gap lay from 1.5 eV under the measured edge of absorption to 0.3 above it.", "The remaining notes are on the crystal's structure and ground state.", "The gap of a halide in r²SCAN is typically 25 to 35% too narrow, by our tests."], "structure": {"cell": {"a": 7.764, "b": 8.011, "c": 11.173}, "sites": [["Cs", "4e", 0, 0.25, 0.6111], ["Cd", "4c", 0.25, 0.25, 0.25], ["In", "4a", 0, 0, 0], ["F", "4e", 0, 0.25, 0.3376], ["F", "4e", 0, 0.25, 0.9447], ["F", "16j", 0.1917, 0.0391, 0.1241]], "relaxed_in": "r²SCAN", "starting_structure": "a calculated one from the Alexandria database"}, "values": {"refractive_index_at_long_wavelengths": 1.46, "electronic_permittivity": 2.12, "refractive_index_at_589_nm": 1.47, "refractive_index_at_589_nm_by_polarisation": {"along a": 1.47, "along b": 1.46, "along c": 1.47}, "birefringence_at_long_wavelengths": 0.006, "birefringence_at_589_nm": 0.006, "abbe_number": 72, "onset_of_direct_absorption_at_1_per_μm_eV": 6.67, "onset_above_band_gap_eV": 1.27, "onset_of_direct_absorption_at_10_per_μm_eV": 7.33, "direct_absorption_at_589_nm_per_μm": 0, "efficiency_of_an_ideal_solar_cell_0.5_μm_thick_by_direct_absorption_percent": 0.0}, "ground_state": {"method": "r²SCAN", "program": "dft", "energy_above_hull_meV_per_atom": 26, "magnetic_order": "none"}, "notes_on_the_results": {"notes": ["Every transition is moved up by 1.29 eV, which makes the least direct gap 5.41 eV, as in HSE06. That is also its band gap.", "The transition across r²SCAN's least direct gap, at Γ, is forbidden or nearly so: its Kane energy 2|p|²/m is under 0.01 eV. The first transition at that point whose mean Kane energy is 1 eV or more lies 1.53 eV higher.", "Direct absorption that is under 1 per μm, but can still matter in a thick piece, begins at the least direct gap of 5.41 eV.", "Some polarisation reaches 1 per μm at 6.66 eV, and at 6.75 eV all of them do, a spread of 0.09 eV. By axis, it is first reached at 6.75 eV along a, 6.66 eV along b and 6.69 eV along c."]}, "run_times": {"this_property": ["HSE06 single point with band energies (18 atoms, 16 k-points, bands at 2 k-points): 12 s on 16 vCPUs (Intel Xeon Platinum 8488C).", "r²SCAN single point with independent-particle optics (18 atoms, 48 k-points, 152 bands, k·p interpolation between the k-points): 1.9 min on 4 vCPUs (Intel Xeon).", "r²SCAN single point with independent-particle optics (18 atoms, 48 k-points, 1 k-point for the optics, 37 empty bands): 24 s on 4 vCPUs (Intel Xeon).", "Together these used 12 vCPU-minutes."]}}